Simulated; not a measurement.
{"property": "adsorption energy", "adsorbate": "AlEt3", "adsorbate_name": "triethylaluminium", "adsorbate_formula": "C6H15Al", "surface": "bare Al(111)", "series": ["Adsorption of compounds of Al on bare Al(111), changing the ligands", "Adsorption of AlEt3 on the close-packed faces of bare metals, changing the metal"], "definition": "The energy of the slab with one adsorbate, less those of the relaxed clean slab and the free adsorbate, so that a negative one means binding. It has no zero-point, thermal or spin–orbit term.", "method": "Plane-wave PAW DFT, with a dipole correction and Gaussian smearing of 0.2 eV, extrapolated to none. r²SCAN+rVV10 relaxed the slabs at a cutoff of 570 eV with a shifted 2×2 mesh, and their energies are single points with a Γ-centred 3×3 mesh. rev-vdW-DF2 and vdW-DF2 each relaxed the lowest structure and its references again, with no search of its own (so a looser form may be lower in it) and with the slab scaled to its own lattice, at 510 eV (570 for vdW-DF2). The free adsorbate is in a box, at Γ with 0.01 eV of smearing, relaxed from a conformer that the learned potential OrbMol chose. The DFT code's cutoffs are the middle of a smooth edge, and its single points have its search for lower electronic states. The slab's runs have no spin.", "slab": "The slab was cut from the bulk crystal, with 4 atomic layers. The lowest 2 are held at the bulk's places. Its cell has 64 Al, and one adsorbate on one side, which is 0.91 per nm².", "search": "The learned potential PET-MAD with D3 and another learned potential proposed poses from 240 starts and 48 further moves. DFT took a few steps in 10 trials, and went on to relax 4. The search was for the whole molecule, and didn't look for its reactions, whose products may lie much lower. Starts were put in contact, so a barrier may lie between the gas and a structure here.", "known_errors": "Against 16 measured energies of NH₃ and small organic molecules on Cu, Ag, Au and Pt, r²SCAN+rVV10 failed our check. It missed them by 0.22 eV on average (31% of their mean), always binding too strongly, and changes between like cases by 0.22 eV (42%). The other methods' errors in the energies were 11% in rev-vdW-DF2, 34% in vdW-DF2 and 55% in RPBE (4 cases). None of those adsorbates had Al. Against the RPA on its own structures, on Cu, Ru, Mo and TiN, r²SCAN+rVV10 bound molecules more strongly by 0.42 eV on average (44%, in 38 cases), and atoms and radicals by 0.45 eV (12%, in 17). rev-vdW-DF2 did so by 21% and 13%. In 70 random cases, two searches that were at least as thorough as this one differed by over 0.05 eV in five (by up to 1.2 eV, or about 50%), and in a sixth only one of them found a minimum with the molecule whole. So a lower structure is missed in a few per cent or more. In 25 cases, 1.3 to 2 times the area moved the energy by 0.02 eV on average (1%), and 0.19 at most. On ten metallic faces two more held layers moved CO's and O's energies by 0.06 eV on average (2%), and by 0.13 at most.", "notes": ["The energies count from a single molecule, but its vapour can be largely dimers or larger clusters, from which it would bind less strongly."], "adsorption_energy_eV": {"r²SCAN+rVV10": -0.85, "rev-vdW-DF2": -0.88, "vdW-DF2": -0.65}, "agreement": "The 3 functionals agree on the sign. They span 0.23 eV, or 27% of r²SCAN+rVV10's value.", "log10_of_the_desorption_rate_per_s": {"about": "Only an estimate, which takes the binding energy for the barrier. Its prefactor of 1e16 per second is assumed, and could be off by two or three powers of ten. Each 0.1 eV of error in the energy is about another, and r²SCAN+rVV10 mostly binds too strongly, so the true rate is probably higher, and may lie outside the range. A reaction may come first.", "150 °C": {"r²SCAN+rVV10": 6, "range_over_the_functionals": [6, 8]}, "300 °C": {"r²SCAN+rVV10": 9, "range_over_the_functionals": [8, 10]}}, "in_r²SCAN+rVV10": {"geometry": {"about": "A bond here is a distance within 0.4 Å of the sum of two covalent radii, or 0.3 Å with H, and a partial one within about 0.7 Å.", "binding": "Its Al is near enough to the surface's Al for a long or partial bond.", "bonds_to_the_surface": {"adsorbate Al (which had bonds to 3 C) to surface Al": {"ang": [3.01], "bond_index_ICOBI": [0.2]}}, "height_of_its_lowest_Al_over_the_outermost_Al_ang": 2.62, "its_most_changed_bonds_free_and_adsorbed_ang": {"Al–C": [[1.963, 2.012], [1.963, 2.011], [1.963, 2.011]]}, "angles_free_and_adsorbed_deg": {"at its bonded Al": [[119.9, 120.0, 120.1], [109.4, 109.7, 109.8]]}, "largest_move_in_the_slab_but_for_H_ang": {"Al": 0.07}, "shortest_distance_to_its_periodic_images_ang": 5.26}, "parts_of_the_energy_eV": {"straining_the_slab": 0.01, "straining_the_adsorbate": 0.57, "between_its_periodic_images_without_the_slab": -0.01, "joining_the_two_in_those_shapes": -1.42}, "rVV10's_term_within_the_whole_eV": -0.49, "bader_charges_e": {"warning": "Some basins in these runs were ill defined or lay off the nuclei, so these charges are less sure than usual.", "net_on_the_adsorbate's_atoms": -0.19, "at_its_closest_bonds_before_and_after": {"adsorbate Al (which had bonds to 3 C)": [2.32, 2.13], "surface Al": [0.01, 0.05]}}, "dipole_of_the_free_adsorbate_debye": 0.01, "work_function_clean_and_covered_eV": [4.17, 4.14], "other_relaxed_structures": [{"binding": "1 of its C is bonded to 1 Al of the surface; its Al is bonded to 1 Al of the surface.", "closest_bonds": ["adsorbate C (which had bonds to 1 C, 2 H and 1 Al) to surface Al, 2.22 Å", "adsorbate Al (which had bonds to 3 C) to surface Al, 2.76 Å"], "energy_from_the_same_zero_eV": -0.82}], "structure": {"about": "In Å, from the slab's nearest atom, with z along the outward normal.", "cell_ang": [[11.281, 0.0, 0.0], [-5.641, 9.77, 0.0], [0.0, 0.0, 28.0]], "adsorbate": ["Al 2.84 1.63 2.65", "C 4.43 -0.80 3.56", "C 3.02 -0.25 3.32", "H 4.43 -1.71 4.15", "H 4.93 -1.04 2.61", "H 5.07 -0.07 4.07", "H 2.55 -0.07 4.30", "H 2.39 -1.01 2.85", "C 4.14 4.23 3.56", "C 4.38 2.74 3.32", "H 3.21 4.41 4.11", "H 4.95 4.69 4.13", "H 4.06 4.78 2.62", "H 5.35 2.57 2.83", "H 4.48 2.23 4.30", "C -0.06 1.46 3.55", "C 1.10 2.42 3.29", "H -0.51 1.11 2.61", "H 0.26 0.57 4.10", "H -0.87 1.93 4.12", "H 1.49 2.77 4.27", "H 0.76 3.33 2.80"], "nearest_atoms_of_the_slab": ["Al 0.00 0.00 0.00", "Al 2.81 4.90 0.00", "Al 5.65 0.02 0.00", "Al 1.40 2.45 0.10", "Al 4.22 2.46 0.10", "Al 2.82 0.01 0.10", "Al 4.23 -2.44 -0.01", "Al 5.64 4.90 0.00", "Al -1.41 2.46 0.00", "Al -0.01 4.90 0.01", "Al 7.06 2.45 0.01", "Al 1.41 -2.44 0.02", "Al 7.04 -2.43 0.02", "Al -2.82 0.01 0.01", "Al 4.22 7.34 0.02"]}}, "as_the_other_functionals_relaxed_it": {"rev-vdW-DF2": {"lattice_longer_by_percent": 1.3, "distance_from_its_Al_to_Al_ang": 3.07}, "vdW-DF2": {"lattice_longer_by_percent": 2.6, "binding": "No atom of it is within bonding distance of the surface, and it has no ordinary hydrogen bond.", "distance_from_its_Al_to_Al_ang": 3.97}}, "orbital_levels_from_the_vacuum_eV": {"about": "An empty level within 1.2 eV of the vacuum is left out.", "r²SCAN+rVV10": {"free_adsorbate": {"highest_filled": -5.91}}}, "runs_below": "They are those on the slab with its adsorbate, and any that ran out of memory. The references' had like inputs, and are left out with their warnings. The first steps were stopped after six on purpose, which the DFT code can call a failure.", "run_times": ["relaxations with a learned potential, and not DFT (86 atoms): 11 s on one shared H100.", "search for poses with the learned potential PET-MAD-S 1.6.0 and D3 (86 atoms): 1,254 s on 16 vCPUs (AMD EPYC).", "r²SCAN+rVV10 first steps from several poses in the DFT code, 3 runs (86 atoms): 220 to 327 s each on 8 vCPUs (AMD EPYC, Intel Xeon).", "r²SCAN+rVV10 relaxation, 4 runs (86 atoms): 44 to 545 s each on 8 vCPUs (Intel Xeon).", "r²SCAN+rVV10 single point, 4 runs (86 atoms): 48 to 194 s each on 8 vCPUs (AMD EPYC, Intel Xeon).", "rev-vdW-DF2 relaxation (86 atoms): 140 s on 8 vCPUs (Intel Xeon).", "rev-vdW-DF2 single point (86 atoms): 84 s on 8 vCPUs (Intel Xeon).", "vdW-DF2 relaxation (86 atoms): 181 s on 8 vCPUs (AMD EPYC).", "vdW-DF2 single point (86 atoms): 49 s on 8 vCPUs (AMD EPYC)."]}